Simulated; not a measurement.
{"formula": "Fe2Rh6Pt", "space_group": "C2/m", "property": "plasma frequency and Fermi velocity", "method": {"name": "r²SCAN", "program": "The DFT code and BoltzTraP2 26.3.1", "known_error": "In our tests on 28 metals, its plasma frequencies missed the measured ones by 13% in the median and were mostly too high, most of all in the magnets Fe and FeSn, at 1.7 and 2.6 times the measured."}, "notes": ["BoltzTraP2 interpolated the bands from 3989 irreducible k-points. The sums over the Fermi surface are at 300 K, without spin–orbit coupling. The plasma frequency is Drude's, unscreened. All electrons are taken to have one mean free path λ, which isn't calculated. Correlations that make electrons heavier are left out.", "These are the figures of the magnetic order that is given, and can change much with that order.", "The remaining notes are on the crystal's structure and ground state.", "r²SCAN puts the magnetic metals Cr, Fe and Co too low in energy beside many of their compounds, so one that has been made can seem unstable, most of all where that element is among its competing phases.", "r²SCAN can give a metal moments that are too large, or that the real one lacks, and can choose the wrong order."], "structure": {"cell": {"a": 8.44, "b": 3.805, "c": 8.046, "beta": 107.94}, "sites": [["Fe", "4i", 0.3324, 0, 0.7758], ["Rh", "4i", -0.0001, 0, 0.667], ["Rh", "4i", 0.3326, 0, 0.446], ["Rh", "4i", 0.3342, 0, 0.1146], ["Pt", "2a", 0, 0, 0]], "relaxed_in": "r²SCAN", "starting_structure": "a calculated one from the Alexandria database"}, "values": {"plasma_frequency_eV": 2.79, "rms_fermi_velocity_1e5_m_per_s": 2.12, "resistivity_times_mean_free_path_1e-16_ohm_m2": 14.8, "lowest_plasma_frequency_eV": 2.49, "highest_plasma_frequency_eV": 3.04, "resistivity_times_mean_free_path_along_best_axis_1e-16_ohm_m2": 12.3, "resistivity_times_mean_free_path_along_worst_axis_1e-16_ohm_m2": 18.4}, "ground_state": {"method": "r²SCAN", "program": "dft", "energy_above_hull_meV_per_atom": 45, "magnetic_order": "antiferromagnetic"}, "notes_on_the_results": {"notes": ["The plasma frequency is 3.04 eV along b, 2.80 normal to the bc plane and 2.49 along c, with a root mean square of 2.79. On their own k-mesh, these sums have 0.90 states per eV and atom at the Fermi level.", "The resistivity times λ is 12.3 × 10⁻¹⁶ Ω m² along b, 14.9 at 2° from the normal to the bc plane and 18.4 at 2° from c, with a harmonic mean of 14.8."]}, "run_times": {"this_property": ["r²SCAN single point with band energies, 16 runs (9 atoms, 768 k-points, spin-polarised): from 57 s (bands at 320 k-points) to 72 s (bands at 499 k-points) on 16 vCPUs (AMD EPYC), summing to 17 min.", "BoltzTraP2, band interpolation and Boltzmann transport, 3 runs (9 atoms, 18 bands): from 8 s (164 irreducible k-points) to 15 s (1,214 irreducible k-points) on 4 vCPUs (AMD EPYC), summing to 32 s.", "BoltzTraP2, band interpolation and Boltzmann transport (9 atoms, 18 bands, 3,989 irreducible k-points): 83 s on 32 vCPUs (AMD EPYC).", "Together these used 5.2 vCPU-hours."]}}